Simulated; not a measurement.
{"formula": "KCuRhBr6", "space_group": "C2", "property": "electric field gradients and quadrupole couplings", "method": {"name": "r²SCAN+U+rVV10 (U = 3 eV on Cu)", "program": "dft", "known_error": "In our tests on 74 crystals, none a known magnet or with a U, 83 quadrupole couplings lay typically 10% from the measured ones, but small ones can be far off, and in four salts with nearly degenerate d orbitals Fe's Mössbauer splittings were mostly 1.6 to 3 times too large."}, "notes": ["The gradients are for atoms at rest. Vzz is the tensor's principal value of largest size. A coupling is the size of eQVzz/h, for the isotope's tabulated quadrupole moment Q (Stone, IAEA, INDC(NDS)-0833, 2021). A site's number counts its element's sites in the structure's order.", "The gradients are those of the magnetic state, whose order, uneven filling of the orbitals or slight distortion can give a site a gradient or an asymmetry that the structure's symmetry forbids. Where it makes a site's atoms differ, the largest is given. An NQR line leaves out the hyperfine field of that order, which would split it.", "The remaining notes are on the crystal's structure and ground state.", "In our tests on five chlorides and bromides, the gap in r²SCAN with a U was up to 1.5 eV too narrow.", "r²SCAN+U+rVV10 can choose the wrong magnetic order, or give one to a crystal that really has none.", "Where Cu is beyond divalent, the gap and the moments can be false: r²SCAN with a U gave both to LaCuO₃, whose films are paramagnetic metals (Wang et al., arXiv:2504.07369, 2025).", "With a U, an order of the d orbitals can distort a crystal far more than it really does."], "caution": "Some of these results are doubtful; see the notes after them.", "values": {"sites": {"K": {"Vzz_1e21_V_per_m2": -1.3, "asymmetry": 0.04, "isotope": "39K", "quadrupole_coupling_size_MHz": 1.9, "highest_NQR_line_MHz": 0.949}, "Cu": {"Vzz_1e21_V_per_m2": -15.7, "asymmetry": 0.02, "Vzz_axis": "at 85° to its shortest bond (to Br)", "isotope": "63Cu", "quadrupole_coupling_size_MHz": 83.3, "highest_NQR_line_MHz": 41.7}, "Rh": {"Vzz_1e21_V_per_m2": -2.11, "asymmetry": 0.92}, "Br1": {"Vzz_1e21_V_per_m2": -34.2, "asymmetry": 0.6, "isotope": "79Br", "quadrupole_coupling_size_MHz": 255, "highest_NQR_line_MHz": 135}, "Br2": {"Vzz_1e21_V_per_m2": 40.6, "asymmetry": 0.28, "isotope": "79Br", "quadrupole_coupling_size_MHz": 303, "highest_NQR_line_MHz": 153}, "Br3": {"Vzz_1e21_V_per_m2": -36.8, "asymmetry": 0.72, "isotope": "79Br", "quadrupole_coupling_size_MHz": 275, "highest_NQR_line_MHz": 149}}}, "structure": {"cell": {"a": 6.705, "b": 11.036, "c": 7.154, "beta": 92.29}, "sites": [["K", "2a", 0, 0, 0], ["Cu", "2b", 0, 0.6803, 0.5], ["Rh", "2b", 0, 0.3466, 0.5], ["Br", "4c", 0.1306, 0.5153, 0.7032], ["Br", "4c", 0.1641, 0.1988, 0.7162], ["Br", "4c", 0.1922, 0.8355, 0.6812]], "relaxed_in": "r²SCAN+U+rVV10 (U = 3 eV on Cu)", "starting_structure": "a calculated one from the Alexandria database"}, "ground_state": {"method": "r²SCAN+U+rVV10", "program": "dft", "energy_above_hull_meV_per_atom": 59, "magnetic_order": "ferromagnetic", "kind_of_order_is_decided_in_this_method": false}, "notes_on_the_results": {"notes": ["By Löwdin's projections, Cu's d orbitals hold 9.52 electrons, and dxy + dx²−y² − (dxz + dyz)/2 − dz² is −0.45, with z along the axis of Vzz. These counts move charge from anions to cations, so they compare only between sites with like neighbours, and to about 0.03 electron. A positive imbalance makes Vzz more positive, but uneven p orbitals, which aren't counted, often outweigh it.", "Where the asymmetry is near 1, Vzz's sign and axis say little.", "The remaining notes are on the crystal's structure and ground state.", "The crystal's relaxation began in space group P312 with 9 atoms in the primitive cell, and didn't keep that symmetry.", "The magnetic order is undecided, since the lowest states are too close to rank with confidence.", "The gap depends on the order: in r²SCAN+U+rVV10 and on the same k-points, another state, with opposed spins and no net moment, has a gap that is 0.08 eV wider.", "The electrons with a U may settle in several states, and this is the lowest that a search found in this cell."]}, "run_times": {"this_property": ["r²SCAN+U+rVV10 single point with electric field gradients (9 atoms, 192 k-points, spin-polarised): 41 s on 16 vCPUs (Intel Xeon).", "r²SCAN+U+rVV10 single point (9 atoms, 192 k-points, spin-polarised): 50 s on 16 vCPUs (Intel Xeon).", "Together these used 24 vCPU-minutes."]}}